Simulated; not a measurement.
{"material": "Fm-3m NbN(100) on Pnma Pd₃B(001)", "family": "joints between two conductors", "design": {"substrate": "Pd3B", "film": "NbN", "fit": 1}, "method": "One abrupt interface between two stoichiometric slabs in vacuum, at 0 K, with the film strained to the substrate. Indices are on the axes of each space group's standard setting. Each crystal was relaxed beforehand in r²SCAN+rVV10 in VASP. The learned potential PET-MAD ranked its faces and endings, and with D3 chose the arrangement, and but for magnetic metals and some other magnets set the film's thinning and inner displacements and each slab's far face, which DFT holds as they are. r²SCAN+rVV10 in our DFT code (PAW, 480 eV, dipole correction) relaxed up to 6 Å on each side of the interface, and the same atoms of each slab alone, for up to three pairs of endings. The values are those of the pair with the highest work of separation less the cost of its two cuts, which is the potential's less what the bare slabs gain in DFT.", "check_against_measurements": {"summary": "The works were compared with published values for 30 pairs. The 6 pairs of solid elements, whose values rest on estimated surface energies, were 0.27 J/m² off (root mean square), but the 24 of a metal on a carbide, nitride or boride, mostly measured as liquid drops and then raised by 28% (the median by which the solid metals' calculated surface energies exceed their liquids' measured surface tensions), were 1.3 J/m² too high on average, and their differences hardly beat predicting none (1.15 against 1.26 J/m²). The work functions of 41 faces, nearly all of elements, were 0.31 eV off, and 0.11 eV too low on average. Works between other compounds, and the distance, are unchecked. About a fifth of the library was added after this comparison: most of its magnets, ordered alloys and semimetals, every crystal of over 24 atoms, and those with Pr, Nd or a noble gas.", "properties": {"work of separation": {"bar": "missed, with an error in a change of 1.18 J/m², against a bar of 0.45 and 1.44 for predicting no change", "least_change_taken_as_resolved": "1.45 J/m²"}, "contact potential": {"bar": "missed, with an error in a change of 0.41 eV, against a bar of 0.30 and 0.82 for predicting no change", "least_change_taken_as_resolved": "0.45 eV"}}}, "warnings": ["Nothing tests how far the two crystals would react in time, or whether this interface could be grown. Other faces, endings or oxygen contents can give very different values."], "substrate": {"formula": "Pd3B", "space_group": "Pnma", "lattice_lengths_A": [5.474, 7.608, 4.852], "face": "(001)", "cells_in_the_ending": 1, "outer_planes_before_relaxing": "B, Pd₃ at 0.5 Å, Pd₃ at 1.3 Å, B at 1.8 Å", "on_the_relaxed_bare_face": "each element's outermost atom lies at a depth of 0.0 Å for Pd and 0.1 Å for B", "bare_work_function_eV": 4.99}, "film": {"formula": "NbN", "space_group": "Fm-3m", "lattice_lengths_A": [4.404, 4.404, 4.404], "face": "(100)", "cells_in_the_ending": 1, "outer_planes_before_relaxing": "NbN, NbN at 2.2 Å", "on_the_relaxed_bare_face": "each element's outermost atom lies at a depth of 0.0 Å for N and 0.4 Å for Nb", "note": "The lattice lengths are the unstrained crystal's, and the bare levels the strained film's.", "bare_work_function_eV": 3.24}, "fit": "9 cells of NbN(100) on 2 of Pd₃B(001), with [02-1] along [110], in 83.3 Å² and 188 atoms; the film is strained by +0.4% and −5.0% in the plane and +1.1% along its normal", "values": {"work_of_separation_J_per_m2": 2.25, "shortest_distance_across_A": 2.27, "contact_potential_eV": -1.76}, "standard_errors": {}, "definitions": {"work_of_separation_J_per_m2": "The energy to part the interface into two relaxed slabs, with the film still strained.", "shortest_distance_across_A": "The shortest distance between an atom of the substrate and one of the film.", "contact_potential_eV": "The film's work function less the substrate's, on the bare faces that join."}, "search": ["the learned potential PET-MAD, with D3's dispersion, relaxed 32 placings, and has a work of separation of 2.34 J/m² for this one", "Pd₃B ends, before relaxing and in one cell of its face, in B, Pd₃ at 0.5 Å, Pd₃ at 1.3 Å, B at 1.8 Å", "NbN ends, before relaxing and in one cell of its face, in NbN, NbN at 2.2 Å"], "other_endings": [], "bonding": "shortest distance across 2.27 Å (Nb–B, the film's atom first); contacts within 1.17 times their covalent radii and 0.7 Å of both atoms' shortest: Nb–B 3.6 per nm² at 2.27–2.58 Å, N–Pd 1.2 per nm² at 2.43 Å, Nb–Pd 25.2 per nm² at 2.54–3.33 Å", "structure": {"cell_A": [[5.474, 7.608, 0.0], [-5.474, 7.608, 0.0], [0.0, 0.0, 38.4]], "symbols": "B Pd Pd Pd Pd Pd Pd B B Pd Pd Pd Pd Pd Pd B B Pd Pd Pd Pd Pd Pd B B Pd Pd Pd Pd Pd Pd B B Pd Pd Pd Pd Pd Pd B B Pd Pd Pd Pd Pd Pd B B Pd Pd Pd Pd Pd Pd B B Pd Pd Pd Pd Pd Pd B B Pd Pd Pd Pd Pd Pd B B Pd Pd Pd Pd Pd Pd B Nb N Nb N Nb N Nb N Nb N Nb N Nb N Nb N Nb N Nb N Nb N Nb N Nb N Nb N Nb N Nb N Nb N Nb N Nb N Nb N Nb N Nb N Nb N Nb N Nb N Nb N Nb N Nb N Nb N Nb N Nb N Nb N Nb N Nb N Nb N Nb N Nb N Nb N Nb N Nb N Nb N Nb N Nb N Nb N Nb N Nb N Nb N Nb N Nb N Nb N Nb N Nb N Nb N Nb N", "substrate_atoms": 80, "positions_from_the_learned_potential_A": [[0.41, 5.71, 7.23], [-2.5, 9.51, 7.15], [4.43, 7.11, 7.16], [-1.04, 11.91, 7.16], [1.75, 7.1, 7.78], [1.75, 4.31, 7.79], [0.22, 1.9, 7.95], [3.28, 5.71, 8.36], [-3.4, 9.51, 8.97], [-0.24, 13.31, 9.47], [-1.78, 8.16, 9.57], [-1.78, 10.86, 9.57], [-4.51, 8.14, 10.28], [0.97, 3.27, 10.28], [2.51, 5.7, 10.35], [-0.61, 9.51, 10.81], [0.6, 5.71, 11.45], [-2.53, 9.51, 11.89], [4.49, 7.07, 11.97], [-0.98, 11.95, 11.97], [1.78, 7.07, 12.67], [1.75, 4.33, 12.68], [0.18, 1.9, 12.79], [3.35, 5.69, 13.15], [-3.37, 9.56, 13.85], [-0.22, 13.34, 14.32], [-1.8, 8.18, 14.38], [-1.81, 10.9, 14.46], [-4.5, 8.18, 15.14], [0.92, 3.27, 15.1], [2.51, 5.75, 15.12], [-0.66, 9.48, 15.56], [0.55, 5.68, 16.17], [-2.37, 9.55, 16.93], [4.64, 7.16, 17.05], [-0.85, 11.95, 17.0], [1.75, 7.17, 17.41], [1.82, 4.33, 17.42], [0.34, 1.96, 17.69], [3.21, 5.78, 17.13], [0.41, 13.32, 7.23], [2.97, 9.51, 7.15], [-1.04, 7.11, 7.16], [-1.04, 4.3, 7.16], [-3.72, 7.1, 7.78], [1.75, 11.92, 7.79], [0.22, 9.51, 7.95], [-2.19, 5.71, 8.36], [2.07, 9.51, 8.97], [-0.24, 5.7, 9.47], [3.69, 8.16, 9.57], [-1.78, 3.25, 9.57], [0.97, 8.14, 10.28], [0.97, 10.87, 10.28], [-2.96, 5.7, 10.35], [-0.61, 1.9, 10.81], [0.6, 13.32, 11.45], [2.94, 9.51, 11.89], [-0.98, 7.07, 11.97], [-0.98, 4.35, 11.97], [-3.73, 7.08, 12.69], [1.77, 11.95, 12.68], [0.2, 9.51, 12.75], [-2.15, 5.71, 13.19], [2.17, 9.56, 13.86], [-0.22, 5.71, 14.26], [3.71, 8.19, 14.48], [-1.8, 3.29, 14.54], [0.96, 8.18, 15.02], [0.91, 10.89, 15.03], [-2.91, 5.75, 15.18], [-0.61, 1.89, 15.77], [0.63, 13.39, 16.21], [3.11, 9.53, 17.08], [-0.91, 7.12, 16.84], [-0.86, 4.36, 17.07], [-3.65, 7.15, 17.53], [1.81, 11.91, 17.37], [0.4, 9.55, 17.45], [-2.19, 5.75, 17.78], [0.57, 2.09, 30.95], [-1.56, 2.51, 31.25], [-1.58, 2.51, 29.02], [0.55, 2.09, 28.81], [0.55, 2.09, 26.63], [-1.58, 2.51, 26.63], [-1.6, 2.5, 24.23], [0.5, 2.14, 24.51], [0.54, 2.08, 22.26], [-1.57, 2.5, 21.96], [-1.61, 2.52, 19.6], [0.56, 2.08, 20.07], [-2.48, 11.39, 30.95], [0.87, 4.2, 31.25], [0.86, 4.2, 29.02], [-2.49, 11.39, 28.81], [-2.49, 11.39, 26.63], [0.86, 4.2, 26.63], [0.91, 4.23, 24.24], [-2.44, 11.35, 24.51], [-2.43, 11.4, 22.23], [0.88, 4.19, 22.0], [0.81, 4.19, 19.81], [-2.45, 11.36, 20.07], [-0.04, 13.08, 30.95], [3.3, 5.89, 31.25], [3.29, 5.89, 29.02], [-0.06, 13.08, 28.81], [-0.06, 13.08, 26.63], [3.29, 5.89, 26.63], [3.23, 5.88, 24.21], [-0.1, 13.13, 24.5], [-0.1, 13.07, 22.22], [3.26, 5.91, 21.93], [3.28, 5.86, 19.54], [-0.06, 13.08, 20.03], [-3.08, 7.16, 30.95], [-5.21, 7.58, 31.25], [-5.22, 7.58, 29.02], [-3.1, 7.16, 28.81], [-3.1, 7.16, 26.63], [-5.23, 7.58, 26.63], [-5.19, 7.62, 24.24], [-3.08, 7.13, 24.53], [-3.07, 7.21, 22.28], [-5.23, 7.57, 21.98], [-5.27, 7.59, 19.73], [-3.1, 7.25, 20.16], [-0.65, 8.85, 30.95], [-2.78, 9.27, 31.25], [-2.79, 9.27, 29.02], [-0.66, 8.85, 28.81], [-0.66, 8.85, 26.63], [-2.79, 9.27, 26.63], [-2.86, 9.26, 24.27], [-0.7, 8.89, 24.51], [-0.71, 8.85, 22.22], [-2.81, 9.32, 22.03], [-2.78, 9.29, 19.54], [-0.71, 8.85, 20.05], [1.78, 10.54, 30.95], [-0.35, 10.96, 31.25], [-0.36, 10.97, 29.02], [1.77, 10.54, 28.81], [1.77, 10.54, 26.63], [-0.36, 10.96, 26.63], [-0.31, 11.0, 24.22], [1.78, 10.53, 24.52], [1.8, 10.56, 22.25], [-0.32, 10.94, 21.96], [-0.32, 10.98, 19.61], [1.79, 10.58, 20.11], [-1.26, 4.62, 30.95], [-3.39, 5.04, 31.25], [-3.4, 5.05, 29.02], [-1.27, 4.62, 28.81], [-1.27, 4.63, 26.63], [-3.4, 5.05, 26.63], [-3.44, 5.04, 24.25], [-1.27, 4.62, 24.53], [-1.27, 4.62, 22.27], [-3.41, 5.09, 22.02], [-3.34, 5.13, 19.82], [-1.25, 4.6, 20.13], [1.17, 6.31, 30.95], [-0.96, 6.74, 31.25], [-0.97, 6.74, 29.02], [1.16, 6.31, 28.81], [1.16, 6.32, 26.63], [-0.97, 6.74, 26.63], [-0.96, 6.76, 24.24], [1.14, 6.34, 24.51], [1.15, 6.32, 22.23], [-0.97, 6.73, 21.99], [-1.03, 6.72, 19.59], [1.12, 6.32, 20.06], [3.61, 8.0, 30.95], [1.48, 8.43, 31.25], [1.47, 8.43, 29.02], [3.59, 8.01, 28.81], [3.59, 8.01, 26.63], [1.46, 8.43, 26.63], [1.45, 8.44, 24.22], [3.6, 7.98, 24.51], [3.58, 8.0, 22.23], [1.44, 8.44, 21.97], [1.48, 8.45, 19.75], [3.59, 8.0, 20.06]], "relaxed_positions_A": [[0.41, 5.71, 7.23], [-2.5, 9.51, 7.15], [4.43, 7.11, 7.16], [-1.04, 11.91, 7.16], [1.75, 7.1, 7.78], [1.75, 4.31, 7.79], [0.22, 1.9, 7.95], [3.28, 5.71, 8.36], [-3.4, 9.51, 8.97], [-0.24, 13.31, 9.47], [-1.78, 8.16, 9.57], [-1.78, 10.86, 9.57], [-4.51, 8.14, 10.28], [0.97, 3.27, 10.28], [2.51, 5.7, 10.35], [-0.61, 9.51, 10.81], [0.6, 5.71, 11.45], [-2.53, 9.51, 11.89], [4.49, 7.07, 11.97], [-0.98, 11.95, 11.97], [1.77, 7.07, 12.68], [1.75, 4.35, 12.7], [0.2, 1.89, 12.79], [3.37, 5.7, 13.19], [-3.36, 9.51, 13.85], [-0.21, 13.32, 14.33], [-1.77, 8.15, 14.41], [-1.78, 10.89, 14.4], [-4.48, 8.14, 15.15], [0.95, 3.25, 15.11], [2.5, 5.72, 15.17], [-0.62, 9.53, 15.59], [0.53, 5.74, 16.26], [-2.45, 9.54, 16.8], [4.6, 7.16, 16.98], [-0.88, 11.95, 16.97], [1.72, 7.2, 17.44], [1.73, 4.32, 17.48], [0.27, 1.95, 17.62], [3.15, 5.76, 17.17], [0.41, 13.32, 7.23], [2.97, 9.51, 7.15], [-1.04, 7.11, 7.16], [-1.04, 4.3, 7.16], [-3.72, 7.1, 7.78], [1.75, 11.92, 7.79], [0.22, 9.51, 7.95], [-2.19, 5.71, 8.36], [2.07, 9.51, 8.97], [-0.24, 5.7, 9.47], [3.69, 8.16, 9.57], [-1.78, 3.25, 9.57], [0.97, 8.14, 10.28], [0.97, 10.87, 10.28], [-2.96, 5.7, 10.35], [-0.61, 1.9, 10.81], [0.6, 13.32, 11.45], [2.94, 9.51, 11.89], [-0.98, 7.07, 11.97], [-0.98, 4.35, 11.97], [-3.72, 7.07, 12.7], [1.76, 11.96, 12.71], [0.2, 9.52, 12.77], [-2.13, 5.71, 13.24], [2.14, 9.54, 13.85], [-0.22, 5.7, 14.31], [3.7, 8.15, 14.44], [-1.76, 3.26, 14.46], [0.93, 8.15, 15.05], [0.98, 10.88, 15.11], [-2.9, 5.73, 15.23], [-0.63, 1.85, 15.7], [0.64, 13.42, 16.25], [3.04, 9.55, 16.95], [-0.97, 7.11, 16.99], [-0.97, 4.34, 16.96], [-3.71, 7.12, 17.6], [1.78, 11.94, 17.51], [0.32, 9.52, 17.5], [-2.18, 5.73, 17.91], [0.6, 2.24, 31.06], [-1.53, 2.66, 31.36], [-1.54, 2.67, 29.13], [0.59, 2.24, 28.91], [0.58, 2.24, 26.74], [-1.54, 2.67, 26.74], [-1.52, 2.67, 24.19], [0.53, 2.32, 24.49], [0.5, 2.21, 22.22], [-1.56, 2.61, 21.91], [-1.65, 2.75, 19.38], [0.58, 2.28, 20.01], [-2.44, 11.54, 31.06], [0.9, 4.35, 31.36], [0.89, 4.36, 29.13], [-2.45, 11.54, 28.91], [-2.46, 11.54, 26.74], [0.89, 4.36, 26.74], [0.96, 4.39, 24.63], [-2.35, 11.48, 24.5], [-2.44, 11.57, 22.24], [0.88, 4.34, 22.35], [0.97, 4.38, 20.12], [-2.31, 11.49, 20.11], [-0.01, 13.23, 31.06], [3.34, 6.04, 31.36], [3.32, 6.05, 29.13], [-0.02, 13.23, 28.91], [-0.02, 13.23, 26.74], [3.32, 6.05, 26.74], [3.25, 6.02, 24.54], [-0.1, 13.29, 24.48], [-0.06, 13.26, 22.17], [3.31, 6.07, 22.25], [3.35, 5.96, 19.42], [-0.08, 13.16, 20.09], [-3.05, 7.31, 31.06], [-5.18, 7.74, 31.36], [-5.19, 7.74, 29.13], [-3.06, 7.31, 28.91], [-3.06, 7.32, 26.74], [-5.19, 7.74, 26.74], [-5.09, 7.79, 24.61], [-3.0, 7.24, 24.44], [-2.9, 7.36, 22.11], [-5.13, 7.71, 22.32], [-5.31, 7.78, 20.08], [-3.15, 7.6, 20.03], [-0.62, 9.0, 31.06], [-2.75, 9.43, 31.36], [-2.76, 9.43, 29.13], [-0.63, 9.01, 28.91], [-0.63, 9.01, 26.74], [-2.76, 9.43, 26.74], [-2.86, 9.4, 24.56], [-0.68, 9.05, 24.46], [-0.72, 8.99, 22.16], [-2.82, 9.48, 22.31], [-2.81, 9.57, 19.31], [-0.74, 9.13, 20.11], [1.81, 10.69, 31.06], [-0.31, 11.12, 31.36], [-0.33, 11.12, 29.13], [1.8, 10.7, 28.91], [1.8, 10.7, 26.74], [-0.33, 11.12, 26.74], [-0.17, 11.12, 24.56], [1.92, 10.59, 24.55], [1.88, 10.73, 22.3], [-0.29, 11.11, 22.35], [-0.24, 11.12, 19.48], [1.79, 10.7, 20.18], [-1.23, 4.78, 31.06], [-3.35, 5.2, 31.36], [-3.37, 5.2, 29.13], [-1.24, 4.78, 28.91], [-1.24, 4.78, 26.74], [-3.37, 5.2, 26.74], [-3.47, 5.13, 24.57], [-1.24, 4.77, 24.54], [-1.27, 4.66, 22.25], [-3.38, 5.26, 22.32], [-3.31, 5.28, 20.08], [-1.18, 4.67, 20.14], [1.21, 6.47, 31.06], [-0.92, 6.89, 31.36], [-0.93, 6.89, 29.13], [1.19, 6.47, 28.91], [1.19, 6.47, 26.74], [-0.94, 6.89, 26.74], [-0.88, 6.92, 24.57], [1.18, 6.46, 24.39], [1.23, 6.47, 22.11], [-0.84, 6.81, 22.23], [-1.11, 6.92, 19.94], [1.23, 6.44, 19.96], [3.64, 8.16, 31.06], [1.51, 8.58, 31.36], [1.5, 8.58, 29.13], [3.63, 8.16, 28.91], [3.63, 8.16, 26.74], [1.5, 8.58, 26.74], [1.47, 8.52, 24.64], [3.65, 8.17, 24.51], [3.6, 8.17, 22.22], [1.45, 8.61, 22.32], [1.55, 8.5, 20.09], [3.6, 8.15, 20.02]], "largest_force_eV_per_A": 0.079}, "run_times": ["structure search with the learned potential PET-MAD and D3 (188 atoms): 404 s on 16 vCPUs (AMD EPYC).", "r²SCAN+rVV10 relaxation of a slab in our DFT code, 4 runs (80 to 188 atoms): 69 to 1,982 s each on 16 vCPUs (AMD EPYC, Intel Xeon).", "r²SCAN+rVV10 single point of a slab in our DFT code, 3 runs (80 to 188 atoms): 155 to 475 s each on 16 vCPUs (Intel Xeon)."]}